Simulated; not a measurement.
{"formula": "Cs2KVF6", "space_group": "R-3m", "property": "lattice thermal conductivity", "of": {"temperature_K": 300}, "method": {"name": "the phonons' Boltzmann equation with three-phonon, four-phonon and isotope scattering but none by spins, and wave-like tunnelling between branches, on forces from r²SCAN+U", "program": "The DFT code, phono3py 4.13 and FourPhonon 1.3, with our own scripts for the force constants", "known_error": "Our test against measurement left out runs that failed such a check."}, "notes": ["The forces are those of the ferromagnetic state that was calculated, at 0 K. Heat that the spins carry is left out, and so is their scattering of phonons. That scattering would lower the lattice's part, above all where the spins are disordered. In our test at 300 K, MnF₂, MnO and MnTe, and NiO and Fe₂O₃ with a U, came out at 0.7 to 1.4 times their measured conductivities, but Cr₂O₃ at 3.4 times.", "Wavevectors q are in the reciprocal axes of the conventional cell.", "The remaining notes are on the crystal's structure and ground state.", "In our tests on five chlorides and bromides, the gap in r²SCAN with a U was up to 1.5 eV too narrow. We have tested no fluoride, whose gap may be several eV too narrow.", "r²SCAN+U can choose the wrong magnetic order, or give one to a crystal that really has none.", "With a U, an order of the d orbitals can distort a crystal far more than it really does."], "caution": "Some of these results are doubtful; see the notes after them.", "values": {"conductivity_W_per_m_K": null}, "structure": {"cell": {"a": 6.385, "c": 15.72}, "sites": [["Cs", "6c", 0, 0, 0.2492], ["K", "3a", 0, 0, 0], ["V", "3b", 0, 0, 0.5], ["F", "18h", 0.144, 0.856, 0.5719]], "relaxed_in": "r²SCAN+U (U = 1 eV on V)", "starting_structure": "a measured one from the Crystallography Open Database"}, "ground_state": {"method": "r²SCAN+U", "program": "dft", "energy_above_hull_meV_per_atom": 0, "magnetic_order": "ferromagnetic", "kind_of_order_is_decided_in_this_method": false}, "notes_on_the_results": {"notes": ["Those differ slightly, which adds to the error of any difference between the runs, and can by itself fail a check.", "The conductivity isn't settled, since the fitted force constants miss the harmonic forces by 7.2%, where the limit is 5%. That is a failure of the fit, which in a magnet or a metal can come of the electrons changing their state as the atoms move.", "The fitted force constants miss the cubic forces by 32.0%, where the limit is 25%. That is a failure of the fit, which in a magnet or a metal can come of the electrons changing their state as the atoms move. The solution itself came to 1.01 W/(m K), as a mean over directions. That and the figures below may be far off, and count as no values. The force constants were fitted to the forces in 96 randomly displaced supercells, with Born charges found by perturbation theory with PBEsol+U, on the crystal as relaxed in that, with a U of 2.4 eV on V.", "By direction, the solution came to 1.05 W/(m K) in the plane of a and b, and 0.94 along c.", "The heat capacity is 2.02 MJ/(m³ K). In displacements as large as classical thermal motion's, the cubic forces are 25% of the harmonic ones. The strongest bonds set that figure, which says little of a loosely held atom. Over all the modes, most of which carry little heat, the phonons' widths are on average 6.8% of their frequencies, and would be 3.5% without four-phonon scattering. Four-phonon collisions make 20% of the scattering of those that carry the heat.", "Half of the heat is carried by phonons below 45 cm⁻¹, and nine tenths below 162, in a spectrum that reaches 542 and whose widest gap runs from 358 to 474. Half is carried by free paths of over 7.4 nm, in modes that hold 1.4% of the heat capacity. Half is carried by phonons that are faster than 1.8 km/s, and half by those that live longer than 4.8 ps. These medians follow whichever modes still carry the heat, so more scattering can raise them.", "By frequency, in steps of 50 cm⁻¹ from zero, the shares of the heat are 63, 22, 5, 2, 3 and 3%, with 3% above 300. By branch, counted from the lowest at each wavevector, the first 6 carry 22, 22, 29, 2, 1 and 1%, and the other 24 together 23%.", "These are the 8 modes with the largest shares of the heat on this mesh of 1,215 wavevectors, each with its number of equivalent wavevectors, its frequency, speed and lifetime, and their joint share: branch 3 at q = (1/9, 0, 0), ×6, 26 cm⁻¹, 3.7 km/s, 14 ps, 5.2%; branch 3 at q = (1/9, 0, 1/5), ×6, 29 cm⁻¹, 3.5 km/s, 12 ps, 3.2%; branch 3 at q = (0, 1/9, 1/5), ×6, 31 cm⁻¹, 3.5 km/s, 11 ps, 2.9%; branch 2 at q = (1/9, 0, 0), ×6, 15 cm⁻¹, 2.2 km/s, 14 ps, 2.0%; branch 3 at q = (0, 0, 1/5), ×2, 15 cm⁻¹, 3.6 km/s, 26 ps, 1.8%; branch 1 at q = (1/9, 0, 0), ×6, 15 cm⁻¹, 2.2 km/s, 14 ps, 1.8%; branch 3 at q = (1/9, 1/9, 1/5), ×12, 45 cm⁻¹, 2.9 km/s, 6.1 ps, 1.8%; branch 3 at q = (1/9, 1/9, 2/5), ×12, 49 cm⁻¹, 2.5 km/s, 6.9 ps, 1.3%. The modes nearest Γ also stand for the longer waves that the mesh misses, so their shares, and those of the lowest frequencies, depend on the mesh. The four-phonon rates are sampled at random, so the lifetime and share of a mode that is scattered mostly that way can be far off.", "It would be 30% higher without four-phonon scattering, the same with one isotope of each element, and the same by relaxation times, which treat every collision as resisting the flow. Tunnelling between modes gives 19% of it, or 0.19 W/(m K), which is left out of the shares of the heat above. Our own correction for the longest sound waves, which phono3py's mesh samples poorly, gives 8% of the conductivity. In grains of 100 nm, whose walls scatter every phonon, it is 0.90 W/(m K), or 89% as much. That includes 0.19 W/(m K) of tunnelling, which was calculated again with the walls' scattering added to the modes' widths. Of the heat in those grains, tunnelling aside, half is carried below 47 cm⁻¹ and nine tenths below 185, and the lowest three branches carry 69%. With tunnelling, the conductivity within such a grain is 0.93 W/(m K) along a, 0.93 along b and 0.85 along c. Tunnelling isn't calculated again for the mean values without four-phonon scattering and with one isotope of each element, but is held at 0.19 W/(m K).", "By the fitted force constants, the lowest optical mode at Γ is 65 cm⁻¹, moving the atoms mostly along c, with 100% of its kinetic energy on Cs; and the lowest mode of the waves that double the cell, at q = (0, 0, 3/2), is 53 cm⁻¹, moving the atoms mostly perpendicular to c, with 86% of its kinetic energy on Cs. A mode can be low because its atoms are heavy, so these shares needn't show which atom is held most loosely.", "At 300 K its phonons are strongly damped. Heat then also shifts their frequencies, which is left out, and can change the value by a third or more.", "A separate calculation of its harmonic spectrum, by frozen waves, found no imaginary mode at its own wavevectors.", "The remaining notes are on the crystal's structure and ground state.", "The crystal's structure is within 0.1 Å of space group Fm-3m.", "The crystal's relaxation began in space group Fm-3m with 10 atoms in the primitive cell, and didn't keep that symmetry.", "The magnetic order is undecided, since the lowest states are too close to rank with confidence."]}, "run_times": {"this_property": ["Drawing of randomly displaced supercells: 1 s on 4 vCPUs (AMD EPYC).", "r²SCAN+U single point, 95 runs (spin-polarised): from 27 s (30 atoms, 12 k-points) to 4.1 min (50 atoms, 12 k-points) on 16 vCPUs (AMD EPYC), summing to 2.2 h.", "r²SCAN+U single point, 5 runs (spin-polarised): from 5.7 min (50 atoms, 6 k-points) to 12 min (40 atoms, 12 k-points) on 16 vCPUs (AMD EPYC), summing to 45 min.", "PBEsol+U single point, 4 runs (10 atoms, spin-polarised): from 6 s to 8 s (both of those: 4×4×4 k-mesh) on 4 vCPUs (AMD EPYC), summing to 27 s.", "PBEsol+U search for the lowest filling of the orbitals, 2 runs (10 atoms, 16 k-points, spin-polarised, light settings): 4 to 12 s each on 4 vCPUs (AMD EPYC).", "PBEsol+U relaxation (10 atoms, 4×4×4 k-mesh, spin-polarised, 7 steps): 17 s on 4 vCPUs (AMD EPYC).", "PBEsol+U relaxation (10 atoms, 6×6×6 k-mesh, spin-polarised, 2 steps): 8 s on 16 vCPUs (AMD EPYC).", "PBEsol+U single point with band energies, 2 runs (10 atoms, 6×6×6 k-mesh, spin-polarised): 21 s (bands at 20 k-points) and 26 s (bands at 60 k-points) on 4 vCPUs (AMD EPYC).", "PBEsol+U DFPT permittivity and Born charges with their ground state (10 atoms, 108 k-points, further k-points of its own for the field's response, spin-polarised): 31 s on 16 vCPUs (AMD EPYC).", "phono3py and FourPhonon, phonon Boltzmann transport with three-phonon scattering and randomly sampled four-phonon processes, after a fit of force constants to given forces (10 atoms, 1,215 three-phonon q-points): 2.6 min on 16 vCPUs (AMD EPYC).", "Together these used 49 vCPU-hours."]}}